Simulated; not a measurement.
{"material": "BaGeO₃/NaSbO₃ on SrTiO₃(001)", "family": "junctions of perovskite oxides", "design": {"substrate": "SrTiO3", "face": "001", "first": "BaGeO3", "second": "NaSbO3"}, "method": "PAW at 520 eV. Each layer is relaxed in r²SCAN as a strained bulk crystal. Its band edges are those of a dielectric-dependent hybrid, which is PBE0 with its share of exact exchange set once to the inverse of the layer's electronic permittivity in r²SCAN. r²SCAN adds the shifts from a finer k-mesh and from spin–orbit coupling. The potentials at the atoms of an r²SCAN superlattice line up the two layers, whose middles are held while the interfaces relax, and the barriers are the mean of its two interfaces'.", "check_against_measurements": {"summary": "The barrier for holes was compared with five measured junctions (Schafranek et al., 2011; Treske et al., 2015; Baniecki et al., 2017; Kim et al., 2019; Hoffmann et al., 2026), which are too few for a verdict. Two of the five are photoemission values that their authors think 0.3 and 0.4 eV too small, and two more junctions were left out since laboratories disagree. Its mean error was 0.58 eV in a value, more than the measured values' mean size of 0.34 eV, and 0.43 eV in a change between two junctions, which beats predicting no change (0.73 eV) only through one of the five. Two barriers calculated as 1.1 eV were measured as 0.16 and 0.30 eV, and one calculated as −0.54 eV as 0.15 eV. HSE06, which hadn't been chosen beforehand, did better on the same five, with 0.37 eV in a value and 0.16 eV in a change. The barrier for electrons did worse than predicting no change, with a mean error of 1.2 eV on six junctions, whose values were derived from valence offsets and gaps, or from tunnelling fits that their authors call underestimates (Kim et al., 2017 and 2019; Cho et al., 2021). Alloys and the gaps are unchecked.", "properties": {"barrier for holes": {"bar": "missed, with too few cases, an error in a change of 0.43 eV, against a bar of 0.35 and 0.73 for predicting no change, and an error in a value of 0.58 eV, against a bar of 0.17", "least_change_taken_as_resolved": "0.75 eV"}}, "failed": {"barrier for electrons": "an error in a change of 0.83 eV, against a bar of 0.13 and 0.27 for predicting no change"}}, "no_result": "A layer has next to no gap in r²SCAN, so it has no permittivity to set the hybrid by.", "run_times": ["r²SCAN relaxation of a strained layer in the DFT code, 4 runs (20 atoms): 29 to 44 s each on 16 vCPUs (AMD EPYC, Intel Xeon).", "r²SCAN bands and permittivity of a strained layer in the DFT code, with no result: 12 s on 16 vCPUs (Intel Xeon).", "r²SCAN bands and permittivity of a strained layer in the DFT code (20 atoms): 46 s on 16 vCPUs (AMD EPYC).", "r²SCAN relaxation of the superlattice (120 atoms): 340 s on 16 vCPUs (Intel Xeon)."]}